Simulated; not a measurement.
{"formula": "LaAgZnIn", "space_group": "F-43m", "property": "orbital make-up of the electronic states", "method": {"name": "r²SCAN, with Löwdin's projections of the states", "program": "our DFT code", "known_error": "In our tests on 61 crystals, our DFT code and VASP agreed within 0.05 eV on a centre and 1 point on a share nine times in ten, but another choice of orbitals often changes a share by 10 to 60% of itself, and typically moves a centre by 0.1 eV, or by 0.3 for an early metal's d and 0.7 for a metal's p."}, "notes": ["Our DFT code projects the states on free atoms' orbitals, made orthogonal by Löwdin's method, and our own script averages over energy, so counts and shares are approximate.", "A shell's centre is the mean energy of the middle 80% of its filled states, over all its element's atoms, and its marks are the means around their 10% and 90% points. Its count includes its share of the bonds, so a formally empty shell has one too.", "In our tests against measurement (in arXiv:1505.05245 and arXiv:2007.11150), r²SCAN put the d states of Zn and Cd 1.6 to 3.2 eV too high.", "Energies are from the Fermi level, and states are counted down to −12 eV, or −17 for La 5d, Zn 3d, In 5s and In 5p. A shell may have gaps between its marks, so its centre is a mean and needn't be a level. Weight in a distant band can pull a mark far out, and the centre too.", "Densities of states are of both spins, and are converged to about 5%, except beside narrow peaks and in dips. Those at the Fermi level are averaged over about 0.1 eV, so beside a steep edge they take in its tail.", "The rest of the states lies in shells that aren't named, such as most elements' outer s, or in no orbital, as between the atoms. Most metals' empty p shells aren't projected on, so their neighbours' counts and shares take in part of that weight.", "The d shell of La is wide enough to take in part of the neighbours' states, so its weight in the filled states and at the Fermi level can be too high.", "The f shell of La is empty in the free atom, so its count is mixed in from other states, and its weight in the filled states and at the Fermi level depends much on the projection.", "These states are calculated without spin–orbit coupling, which would split In 5p."], "structure": {"cell": {"a": 7.127}, "sites": [["La", "4a", 0, 0, 0], ["Ag", "4c", 0.25, 0.25, 0.25], ["Zn", "4d", 0.75, 0.75, 0.75], ["In", "4b", 0.5, 0.5, 0.5]], "relaxed_in": "r²SCAN", "starting_structure": "a calculated one from the Alexandria database"}, "values": {"filled_shells": {"La 5d": {"electrons_per_atom": 2.7, "centre_eV": -2.53, "lower_mark_eV": -6.2, "upper_mark_eV": -0.6}, "La 4f": {"electrons_per_atom": 0.2, "centre_eV": -1.83, "lower_mark_eV": -5.7, "upper_mark_eV": -0.1}, "Ag 4d": {"electrons_per_atom": 9.7, "centre_eV": -5.33, "lower_mark_eV": -5.8, "upper_mark_eV": -4.7}, "Zn 3d": {"electrons_per_atom": 9.9, "centre_eV": -7.65, "lower_mark_eV": -7.8, "upper_mark_eV": -7.6}, "In 5s": {"electrons_per_atom": 1.3, "centre_eV": -5.85, "lower_mark_eV": -7.8, "upper_mark_eV": -2.7}, "In 5p": {"electrons_per_atom": 2.6, "centre_eV": -2.39, "lower_mark_eV": -5.5, "upper_mark_eV": -0.7}}, "states_at_the_fermi_level_per_eV_per_atom": 0.4, "mean_states_per_eV_per_atom_in_ranges_from_the_fermi_level": {"−1.5 to 0 eV": 0.47, "−0.3 to 0 eV": 0.34, "0 to 0.3 eV": 0.46, "0 to 1.5 eV": 0.49}, "shares_at_the_fermi_level_percent": {"La 5d": 36, "In 5p": 22, "La 4f": 10, "In 5s": 6, "Ag 4d": 2, "the rest": 23}, "states_at_the_fermi_level_per_eV_per_atom_of_its_element": {"La 5d": 0.57, "La 4f": 0.17, "Ag 4d": 0.034, "Zn 3d": 0.007, "In 5s": 0.1, "In 5p": 0.35}}, "ground_state": {"method": "r²SCAN", "program": "our DFT code", "energy_above_hull_meV_per_atom": 49, "magnetic_order": "none"}, "notes_on_the_results": {"notes": ["Within 1.5 eV of the Fermi level the density of states, per eV and atom and averaged over about 0.1 eV, is highest (1.16) at −1.30 eV. It stays above half of that from −1.43 to −1.07 eV. Within 1.5 eV of the Fermi level it is lowest (0.22) at +0.70 eV."]}, "run_times": {"this_property": ["Our DFT code, r²SCAN single point with density of states (4 atoms, 9×9×9 k-mesh, 16×16×16 k-mesh for the density of states): 25 s on 4 vCPUs (AMD EPYC)."]}}